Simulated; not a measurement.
{"title": "H₂O breaking the Si–O back bond of (*O)₃Si(OH), with NH₃ as the proton's relay, on amorphous SiO₂ with 4.1 OH per nm², at site 1", "sort": "cleavage of a back bond", "process": "chemical etching, by neutral molecules or atoms in a vacuum, with no ions, light or solvent", "equation": "(*O)₃Si(OH) + H₂O(g) + NH₃(g) → (*O)₂Si(OH)₂ + *OH + NH₃(g)", "notation": "A star marks an atom that is bound to the rest of the solid, a dot a dangling bond, and (g) one molecule or atom in the gas.", "surface": "amorphous SiO₂ with 4.1 OH per nm². The values are those of this slab's site 1 alone, and a glass's other sites can differ widely, even with the same formula.", "molecules": ["H₂O, water", "NH₃, ammonia"], "series": [{"series": "A molecule breaks one of a surface atom's bonds (the proton's relay: NH₃; the surface: amorphous SiO₂ with 4.1 OH per nm²; the site: 1; the bond: to *O (a back bond); the atom's end groups: (OH); the atom's bonds to the solid: 3)", "what_changes": "the etchant", "here": "H₂O"}, {"series": "A molecule breaks one of a surface atom's bonds (the etchant: H₂O; the surface: amorphous SiO₂ with 4.1 OH per nm²; the site: 1; the bond: to *O (a back bond); the atom's end groups: (OH); the atom's bonds to the solid: 3)", "what_changes": "the proton's relay", "here": "NH₃"}, {"series": "A molecule breaks one of a surface atom's bonds (the etchant: H₂O; the proton's relay: NH₃; the atom's end groups: (OH); the atom's bonds to the solid: 3; the kind of bond: one to the solid)", "what_changes": "the surface and its site, and where an atom has unlike bonds the one that breaks", "here": "amorphous SiO₂ with 4.1 OH per nm²; site 1; (*O)₃Si(OH); bond to *O (a back bond)"}, {"series": "A molecule breaks one of a surface atom's bonds (the etchant: H₂O; the proton's relay: NH₃; the surface: amorphous SiO₂ with 4.1 OH per nm²; the site: 1; the atom's end groups at first: (OH); the kind of bond: one to the solid; the earlier steps' gas: H₂O)", "what_changes": "the number of earlier steps on that atom", "here": "0, (*O)₃Si(OH), bond to *O (a back bond)"}], "method": {"slab": "The slab was cut from a glass that the learned potential PET-MAD-S 1.6 quenched from the melt, and that r²SCAN+rVV10 relaxed to zero stress. Its lower part is held, and the cut bonds there are capped with H or OH. That potential chose which silanols to condense, and annealed the top, and r²SCAN+rVV10 then chose among several forms. For this record DFT relaxed all but the 34 held atoms of the slab's 101 (Si₂₉H₁₂O₆₀), in a periodic cell of 12.05 by 12.04 Å at 91° (1.45 nm²) that is 27.5 Å high. The cell's sides and the held atoms' places were set beforehand, with our DFT code, another plane-wave PAW code.", "dft": "Plane-wave PAW DFT in VASP 6.6.1, with a cutoff of 500 eV, the Γ point alone, Gaussian smearing of 0.01 eV and a dipole correction. Each gas is one molecule in a box, at the same cutoff. The PAW datasets are VASP's H_GW, N_GW_new, O_GW_new and Si, whose projectors are applied in real space on slabs. Structures were converged on r²SCAN+rVV10's own forces, to 0.03 eV/Å unless a doubt says otherwise, by our optimiser, in which a learned potential only chooses the next point. Each energy is then a single point from a fresh start, with its total moment held at a whole number. Where a closed shell on a slab had orbitals that polarise easily, or a narrow gap, a start with opposed moments was tried too, and a triplet if that won, if the gap was narrow or, in r²SCAN+rVV10, if one atom had filled and empty levels close together. A molecule with a small gap was tried at other total moments. Other methods began from r²SCAN+rVV10's moments, and on a slab kept an open shell's total. The lowest state is given, and that search can miss a lower one. The values in HSE06-D3(BJ), rev-vdW-DF2 and RPBE are such single points on r²SCAN+rVV10's structures, and not those methods' own minima or saddles. RPBE has no dispersion term, so can put a state that dispersion binds, as it does a large adsorbed molecule, far too high. Short launches in RPBE start each run, seed its spins, and print the charges of r²SCAN+rVV10's orbitals, which they then hold still. Their energies and forces, of which VASP can warn, aren't used. HSE06's exact exchange is on VASP's coarser grid (PRECFOCK = Fast), which by an estimate puts about 1% of such cases off by 0.02 to 0.05 eV, or over 10% of a small value.", "search": "Paths were searched with the potential PET-MAD (PET-MAD-S 1.6, learned from r²SCAN without spin), with D3(BJ) added. From 3 choices of reacting atoms it relaxed 179 poses with the bonds half made, tried to climb from 27 of them to saddles, and drove the bonds from 16 other starts, and found 9 paths, repeats included. 5 of the lowest paths were then tried in DFT. The record gives one that runs downhill from the gas if there is one, and otherwise the lowest, preferring those without side reactions. Each saddle has a negative curvature in DFT, and was followed down on both sides. A lower path, or another reaction altogether, may exist. Any barrier between the gas and the path's start wasn't searched for in DFT. Beside those counts, a second search from 40 new starts, with another learned potential, offered DFT two further paths. The path that is given came from it. The lowest product was also sought by a second search, from new starts. Adsorbed forms were then sought again, by 238 relaxations on PET-MAD, this time also keeping those in which a proton passes to a base. DFT relaxed none of the new forms.", "clusters": "A value “on a cluster” is the slab's in HSE06-D3(BJ), plus the named method's less HSE06-D3(BJ)'s on H11NO5Si2, which is cut from each structure around the reacting atoms, with H on its 5 cut bonds. A gas is its own cluster. Those runs are PySCF's, all-electron and scalar-relativistic (X2C), with density fitting and no counterpoise correction. The functionals are in x2c-TZVPPall with added diffuse functions, and the VV10 and rVV10 terms are evaluated on densities that were converged without them. CCSD(T) is on restricted Hartree–Fock orbitals in x2c-TZVPPall, with a frozen core, and without the empty natural orbitals that MP2 and HSE06 hardly fill. MP2 adds those orbitals and the step to x2c-QZVPPall with diffuse functions, without extrapolating. Whatever the cluster leaves out, such as most of a molecule's binding by dispersion, stays the hybrid's. As a test of the cut, the change from r²SCAN+rVV10 to HSE06-D3(BJ) in the reaction energy differs by 0.07 eV between cluster and slab, or 60% of that value. In six steps of deposition, ωB97M-V's values on a cluster lay a mean 0.07 eV (6%) from its values on the whole slab in our DFT code, mostly binding more, and 0.19 eV (25%) for one adsorption.", "zero_point_terms": "They are harmonic, from the vibrations of 14 atoms at and around the reacting bonds, with all the others held. DFT's are from central differences of 0.03 Å, which soften the turning of an X–H, so that a free H₂'s or HF's reads up to about 200i cm⁻¹. "}, "known_errors": ["Where 17 saddles from the same search were set against experiments, mostly for small molecules on silicon and metals, r²SCAN+rVV10's energy from the gas was off by 0.38 eV on average (70% of their mean size), and too low in 16. Against seven measured activation energies of eliminations from silanes, halodisilanes and germanes in the gas, r²SCAN+rVV10 with zero-point terms was off by 0.18 eV on average (8%), and missed our mark on the changes between like reactions (0.28 eV off, or about 100% of their mean size). On those molecules ωB97M-V (7%) and CCSD(T) (5%) met our marks. The highest step of one atom's removal didn't predict the measured activation energies of eight whole etches of Si and SiO₂, and missed our mark. Three of those, all by halogens or their atoms, had a stage for which no path to a stable product was found, and the other five were off by 0.8 eV on average (about 80%). These checks, and any counts of repeated searches, are from calculations in our DFT code, another code. The quickest 26 of 28 steps that were searched afresh in both codes had the same sort of outcome, though in one a search found only a part of the path. Their r²SCAN+rVV10 barriers and other energies differed by a mean 0.018 eV (under 2%), and by at most 0.05 eV but for two reaction energies (0.13 and 0.28 eV), whose searches probably found different products. The other 2 weren't compared.", "In a random 44 steps with a whole barrier, a harder search from another seed moved that by a mean 0.04 eV (3%), and lowered no highest saddle by over 0.05 eV, but in two it found only a barrier 0.3 or 0.5 eV (5 or 48%) higher. Of eight with a partial or stray path, it lowered one by 1.05 eV (75% of those barriers' mean). Of 11 with no barrier, it gave a saddle in one. ", "Energies are electronic ones, extrapolated to no smearing, with no zero-point, thermal or entropy terms and no spin–orbit coupling. They hold for this slab and coverage, and the slab's size wasn't varied for this case.", "A lower adsorbed form may still lie nearby. "], "doubts": ["This is one patch of 1.5 nm² of one glass, whose sites differ from each other and from other patches'. It has strained small rings, and hollows about 5 Å deep.", "Some of these results are doubtful; see the notes after them."], "reacting_bonds": {"mechanism_searched": "The reacting Si atom gains OH, and the O atom from which it parts gains H. The proton goes by way of NH₃, which takes it and gives up one of its own.", "site_and_mechanism": "by a relay", "bonds_to_form": ["Si74–O102", "N105–H103", "O77–H106"], "bonds_to_break": ["O102–H103", "N105–H106", "Si74–O77"]}, "outcome": "Two saddles were found on the path. The step's largest rise is from the adsorbed complex to the products apart.", "values": [{"quantity": "barrier, for a part of the step", "definition": "The energy of saddle 2 less that of the adsorbed complex. It's the path's largest rise from a minimum to a later saddle. The path itself starts 0.36 eV above the latter, and no barrier between those two was calculated.", "eV": {"r²SCAN+rVV10": 0.98, "CCSD(T) on a cluster": 1.19, "HSE06-D3(BJ)": 1.14, "rev-vdW-DF2": 1.02, "RPBE": 1.47, "ωB97M-V on a cluster": 1.12}, "agreement": "The slab's 3 methods with dispersion span 0.16 eV, or 16% of r²SCAN+rVV10's value.", "zero_point_term_to_add_eV": {"r²SCAN+rVV10": -0.06}}, {"quantity": "saddle's energy from the gas, for a part of the step", "definition": "The energy of saddle 2 less that of the reactants apart. It's negative where the saddle lies below the gas's level.", "eV": {"r²SCAN+rVV10": -0.61, "CCSD(T) on a cluster": -0.28, "HSE06-D3(BJ)": -0.43, "rev-vdW-DF2": -0.55, "RPBE": 0.5, "ωB97M-V on a cluster": -0.38}, "agreement": "The slab's 3 methods with dispersion agree on the sign, and span 0.18 eV, or 30% of r²SCAN+rVV10's value. RPBE, without dispersion, has the opposite sign to r²SCAN+rVV10.", "zero_point_term_to_add_eV": {"r²SCAN+rVV10": 0.12}}, {"quantity": "reverse barrier, for a part of the step", "definition": "The energy of saddle 2 less that of the path's end. It's the largest such rise on the way back from the path's end.", "eV": {"r²SCAN+rVV10": 0.12, "CCSD(T) on a cluster": 0.19, "HSE06-D3(BJ)": 0.16, "rev-vdW-DF2": 0.08, "RPBE": 0.12, "ωB97M-V on a cluster": 0.17}, "agreement": "The slab's 3 methods with dispersion span 0.08 eV, or 67% of r²SCAN+rVV10's value.", "zero_point_term_to_add_eV": {"r²SCAN+rVV10": -0.06}}, {"quantity": "largest rise", "definition": "Each method's own largest rise from one state to a later one, between the reactants and the products, among the states that it calculated. In r²SCAN+rVV10 it's from the adsorbed complex to the products apart. In r²SCAN+rVV10 its surface after the step lies 1.40 eV above the lowest product found, so a better way to the gas may need up to that much less.", "eV": {"r²SCAN+rVV10": 1.69, "CCSD(T) on a cluster": 1.74, "HSE06-D3(BJ)": 1.79, "rev-vdW-DF2": 1.75, "RPBE": 1.65, "ωB97M-V on a cluster": 1.72}, "agreement": "The slab's 3 methods with dispersion span 0.10 eV, or 6% of r²SCAN+rVV10's value.", "zero_point_term_to_add_eV": {"r²SCAN+rVV10": -0.08}}, {"quantity": "adsorption energy", "definition": "The energy of the adsorbed complex less that of the reactants apart. It's negative where the gas binds, before it reacts. Only places near the reacting sites were searched.", "eV": {"r²SCAN+rVV10": -1.59, "CCSD(T) on a cluster": -1.48, "HSE06-D3(BJ)": -1.57, "rev-vdW-DF2": -1.57, "RPBE": -0.97, "ωB97M-V on a cluster": -1.5}, "agreement": "The slab's 3 methods with dispersion agree on the sign, and span 0.02 eV, or 1% of r²SCAN+rVV10's value. RPBE, without dispersion, has the same sign as r²SCAN+rVV10.", "zero_point_term_to_add_eV": {"r²SCAN+rVV10": 0.18}}, {"quantity": "reaction energy", "definition": "The energy of the products apart less that of the reactants apart. It's negative where the step releases energy. The surface after was relaxed from this path's end, and may not be in its lowest form.", "eV": {"r²SCAN+rVV10": 0.11, "CCSD(T) on a cluster": 0.27, "HSE06-D3(BJ)": 0.22, "rev-vdW-DF2": 0.18, "RPBE": 0.68, "ωB97M-V on a cluster": 0.22}, "agreement": "The slab's 3 methods with dispersion agree on the sign, and span 0.11 eV, or 100% of r²SCAN+rVV10's value. RPBE, without dispersion, has the same sign as r²SCAN+rVV10.", "zero_point_term_to_add_eV": {"r²SCAN+rVV10": 0.1}}, {"quantity": "reaction energy to the lowest product found", "definition": "The same equation's energy, to the lowest product of a separate search over sites and conformers, which a learned potential proposed and DFT relaxed. No path to that product was calculated. This case's series take this value. Its route or site: by a relay. In it Si74 is bonded to O77, O98, O63 and O102; O78 is bonded to H106 and Si71; O102 is bonded to H104 and Si74; H106 is bonded to O78.", "eV": {"r²SCAN+rVV10": -1.29, "HSE06-D3(BJ)": -1.27, "rev-vdW-DF2": -1.22, "RPBE": -1.04}, "agreement": "The slab's 3 methods with dispersion agree on the sign, and span 0.07 eV, or 5% of r²SCAN+rVV10's value. RPBE, without dispersion, has the same sign as r²SCAN+rVV10."}, {"quantity": "reaction energy before anything leaves", "definition": "The energy of the path's end less that of the reactants apart.", "eV": {"r²SCAN+rVV10": -0.73, "CCSD(T) on a cluster": -0.48, "HSE06-D3(BJ)": -0.59, "rev-vdW-DF2": -0.63, "RPBE": 0.38, "ωB97M-V on a cluster": -0.54}, "agreement": "The slab's 3 methods with dispersion agree on the sign, and span 0.14 eV, or 19% of r²SCAN+rVV10's value. RPBE, without dispersion, has the opposite sign to r²SCAN+rVV10.", "zero_point_term_to_add_eV": {"r²SCAN+rVV10": 0.18}}, {"quantity": "desorption energy of what leaves", "definition": "The energy of the products apart less that of the path's end. It includes the surface's relaxation afterwards, and no barrier to it was searched for. In r²SCAN+rVV10 its surface after the step lies 1.40 eV above the lowest product found, so a better way to the gas may need up to that much less.", "eV": {"r²SCAN+rVV10": 0.84, "CCSD(T) on a cluster": 0.75, "HSE06-D3(BJ)": 0.81, "rev-vdW-DF2": 0.81, "RPBE": 0.31, "ωB97M-V on a cluster": 0.77}, "agreement": "The slab's 3 methods with dispersion agree on the sign, and span 0.03 eV, or 4% of r²SCAN+rVV10's value. RPBE, without dispersion, has the same sign as r²SCAN+rVV10.", "zero_point_term_to_add_eV": {"r²SCAN+rVV10": -0.08}}], "notes": ["Where two minima follow each other on the path, the saddle between them wasn't located. They can differ in conformation or in bonding.", "No rate is given, since the barrier or the vibrations that were calculated don't support one."], "states": {"about": "All of these are r²SCAN+rVV10's, unless a key names another method. An atom's number is its place in the cell, and a bonded neighbour is any atom within about 1.3 times the sum of the covalent radii, which at a saddle can be a mere contact. Energies count from the surface before the step, with any arriving gas far away. An imaginary wavenumber is from DFT's curvature along a direction that the optimiser's model gave, so its size is roughly a lower limit. Stiff vibrations are the harmonic ones above 1300 cm⁻¹, of the atoms around the reacting bonds alone. A slab's gap and edges are those of the whole thin slab at its k-points, surface states and underside included, so they aren't the material's own. Where a molecule has no bound empty level, its LUMO is a state of its box. The dipole is the whole cell's, and is positive where its positive end is on top. Bader's charges are from VASP's smooth valence density, in basins that critic2 found, and in tests lay up to 0.23 e from those of our DFT code (about 6% of Si's, and 10% of H's). ", "in_order": [{"state": "the surface before the step", "is": "a minimum", "lengths_Å": {"Si74–O77": 1.62}, "stiff_vibrations_per_cm": [3450], "bonded_neighbours_Å": {"Si74": "O98 1.59, O77 1.62, O78 1.64, O63 1.65", "O77": "Si69 1.60, Si74 1.62"}, "bader_charges_e": {"Si74": 3.23, "O77": -1.62}, "gap_eV": {"r²SCAN+rVV10": 6.2, "HSE06-D3(BJ)": 7.32}, "band_edges_from_the_vacuum_eV": {"r²SCAN+rVV10": {"highest_filled": -8.14, "lowest_empty": -1.94}, "HSE06-D3(BJ)": {"highest_filled": -9.09, "lowest_empty": -1.78}}, "dipole_e_Å": -0.5, "angles_deg": {"Si74–O77–Si69": 132}}, {"state": "the first arriving gas", "is": "a molecule of H₂O", "lengths_Å": {"O102–H103": 0.96}, "stiff_vibrations_per_cm": [1629, 3778, 3882], "bonded_neighbours_Å": {"O102": "H103 0.96, H104 0.96", "H103": "O102 0.96"}, "bader_charges_e": {"O102": -1.25, "H103": 0.62}, "homo_lumo_gap_eV": {"r²SCAN+rVV10": 7.19, "HSE06-D3(BJ)": 7.95}}, {"state": "the second arriving gas", "is": "a molecule of NH₃", "lengths_Å": {"N105–H106": 1.01}, "stiff_vibrations_per_cm": [1663, 1665, 3449, 3570, 3574], "bonded_neighbours_Å": {"N105": "H107 1.01, H106 1.01, H108 1.01", "H106": "N105 1.01"}, "bader_charges_e": {"N105": -1.23, "H106": 0.41}, "homo_lumo_gap_eV": {"r²SCAN+rVV10": 6.21, "HSE06-D3(BJ)": 6.75}}, {"state": "the adsorbed complex", "is": "a minimum off the path, the lowest that was found with the gas whole, which may lie at another site", "energy_eV": -1.59, "lengths_Å": {"N105–H103": 1.66, "O102–H103": 1.03, "N105–H106": 1.02, "O102–H101": 1.7, "O102–H93": 1.79}, "bonded_neighbours_Å": {"H93": "O92 0.98", "H101": "O100 0.99", "O102": "H104 0.96, H103 1.03", "H103": "O102 1.03", "N105": "H108 1.02, H107 1.02, H106 1.02", "H106": "N105 1.02"}, "bader_charges_e": {"H93": 0.69, "H101": 0.69, "O102": -1.32, "H103": 0.66, "N105": -1.26, "H106": 0.46, "sum over the atoms from the gas": 0.08}, "gap_eV": {"r²SCAN+rVV10": 6.08, "HSE06-D3(BJ)": 7.16}, "dipole_e_Å": -0.52}, {"state": "the path's start", "is": "a minimum", "energy_eV": -1.22, "lengths_Å": {"Si74–O102": 4.56, "N105–H103": 1.74, "O77–H106": 4.04, "O102–H103": 1.01, "N105–H106": 1.02, "Si74–O77": 1.62}}, {"state": "saddle 1", "is": "a saddle", "energy_eV": -0.98, "lengths_Å": {"Si74–O102": 2.31, "N105–H103": 1.58, "O77–H106": 4.15, "O102–H103": 1.04, "N105–H106": 1.02, "Si74–O77": 1.64}, "angles_deg": {"H103–O102–Si74": 110, "O77–Si74–O102": 82, "O102–H103–N105": 170, "H106–N105–H103": 111, "N105–H106–O77": 89, "Si74–O77–H106": 75}, "bonded_neighbours_Å": {"Si74": "O98 1.63, O77 1.64, O63 1.65, O78 1.69", "O77": "Si69 1.62, Si74 1.64", "O102": "H104 0.96, H103 1.04", "H103": "O102 1.04", "N105": "H108 1.01, H106 1.02, H107 1.02", "H106": "N105 1.02"}, "bader_charges_e": {"Si74": 3.23, "O77": -1.62, "O102": -1.32, "H103": 0.65, "N105": -1.25, "H106": 0.45}, "gap_eV": {"r²SCAN+rVV10": 5.97, "HSE06-D3(BJ)": 7.02}, "dipole_e_Å": -0.6}, {"state": "intermediate 1", "is": "a minimum", "energy_eV": -0.98, "lengths_Å": {"Si74–O102": 2.1, "N105–H103": 1.5, "O77–H106": 4.09, "O102–H103": 1.08, "N105–H106": 1.02, "Si74–O77": 1.65}}, {"state": "intermediate 2", "is": "a minimum", "energy_eV": -0.76, "lengths_Å": {"Si74–O102": 1.7, "N105–H103": 1.02, "O77–H106": 1.68, "O102–H103": 3.21, "N105–H106": 1.06, "Si74–O77": 1.81}}, {"state": "saddle 2", "is": "a saddle", "energy_eV": -0.61, "lengths_Å": {"Si74–O102": 1.65, "N105–H103": 1.02, "O77–H106": 1.19, "O102–H103": 3.03, "N105–H106": 1.31, "Si74–O77": 2.09}, "angles_deg": {"H103–O102–Si74": 90, "O77–Si74–O102": 82, "O102–H103–N105": 104, "H106–N105–H103": 108, "N105–H106–O77": 174, "Si74–O77–H106": 104}, "imaginary_wavenumber_per_cm": 248, "bonded_neighbours_Å": {"Si74": "O102 1.65, O98 1.68, O78 1.68, O63 1.69, O77 2.09", "O77": "H106 1.19, Si69 1.61, Si74 2.09", "O102": "H104 0.96, Si74 1.65", "H103": "N105 1.02", "N105": "H108 1.02, H107 1.02, H103 1.02, H106 1.31", "H106": "O77 1.19, N105 1.31"}, "bader_charges_e": {"Si74": 3.23, "O77": -1.53, "O102": -1.47, "H103": 0.51, "N105": -1.32, "H106": 0.61}, "gap_eV": {"r²SCAN+rVV10": 5.54, "HSE06-D3(BJ)": 6.65}, "dipole_e_Å": -0.34}, {"state": "the path's end", "is": "a minimum", "energy_eV": -0.73, "lengths_Å": {"Si74–O102": 1.61, "N105–H103": 1.02, "O77–H106": 1.04, "O102–H103": 3.17, "N105–H106": 1.58, "Si74–O77": 2.77}, "stiff_vibrations_per_cm": [1643, 1656, 2407, 3364, 3437, 3542, 3563, 3654], "bonded_neighbours_Å": {"Si74": "O102 1.61, O98 1.64, O63 1.66, O78 1.66", "O77": "H106 1.04, Si69 1.60", "O102": "H104 0.97, Si74 1.61", "H103": "N105 1.02", "N105": "H108 1.02, H107 1.02, H103 1.02", "H106": "O77 1.04"}, "bader_charges_e": {"Si74": 3.22, "O77": -1.54, "O102": -1.5, "H103": 0.45, "N105": -1.28, "H106": 0.68}, "gap_eV": {"r²SCAN+rVV10": 6.13, "HSE06-D3(BJ)": 7.19}, "dipole_e_Å": -0.46}, {"state": "the surface after the step", "is": "a minimum", "lengths_Å": {"Si74–O102": 1.61, "O77–H106": 0.97, "Si74–O77": 2.97}, "stiff_vibrations_per_cm": [3252, 3663, 3699], "bonded_neighbours_Å": {"Si74": "O102 1.61, O98 1.62, O78 1.65, O63 1.67", "O77": "H106 0.97, Si69 1.63", "O102": "H104 0.97, Si74 1.61", "H106": "O77 0.97"}, "bader_charges_e": {"Si74": 3.22, "O77": -1.47, "O102": -1.5, "H106": 0.67}, "gap_eV": {"r²SCAN+rVV10": 6.35, "HSE06-D3(BJ)": 7.48}, "band_edges_from_the_vacuum_eV": {"r²SCAN+rVV10": {"highest_filled": -8.24, "lowest_empty": -1.89}, "HSE06-D3(BJ)": {"highest_filled": -9.19, "lowest_empty": -1.71}}, "dipole_e_Å": -0.47}, {"state": "the leaving gas", "is": "a molecule of NH₃", "lengths_Å": {"N105–H103": 1.01}, "stiff_vibrations_per_cm": [1661, 1662, 3443, 3564, 3565], "bonded_neighbours_Å": {"H103": "N105 1.01", "N105": "H108 1.01, H107 1.01, H103 1.01"}, "bader_charges_e": {"H103": 0.39, "N105": -1.2}, "homo_lumo_gap_eV": {"r²SCAN+rVV10": 6.21, "HSE06-D3(BJ)": 6.76}}]}, "structures": {"about": "Positions in Å of the reacting groups and the atoms that hold them, with the vacuum along +z. The minima and saddles are r²SCAN+rVV10's. The slab is periodic in its plane, so two bonded atoms may be printed a cell apart.", "the path's start": "O63 7.16 2.77 13.49; Si69 6.12 -0.67 14.40; Si74 7.47 1.85 14.84; O77 6.23 0.83 14.98; O78 8.74 0.82 14.70; O98 7.66 2.79 16.10; O102 5.84 5.58 16.89; H103 5.34 5.34 16.04; H104 5.74 6.54 16.95; N105 4.77 4.90 14.46; H106 4.05 4.19 14.47; H107 5.55 4.51 13.92; H108 4.40 5.68 13.92", "saddle 1": "O63 7.17 2.70 13.47; Si69 6.15 -0.66 14.47; Si74 7.49 1.83 14.84; O77 6.25 0.80 15.15; O78 8.57 0.60 14.41; O98 8.43 2.50 15.98; O102 5.96 3.38 15.62; H103 5.39 3.74 14.83; H104 5.37 3.01 16.28; N105 4.73 4.46 13.59; H106 4.62 3.82 12.81; H107 5.37 5.18 13.26; H108 3.83 4.91 13.72", "saddle 2": "O63 7.16 2.83 13.54; Si69 6.11 -0.64 14.35; Si74 7.82 2.19 14.96; O77 6.19 0.90 14.80; O78 8.72 0.78 14.81; O98 9.15 3.19 15.20; O102 7.05 2.60 16.36; H103 4.59 3.37 14.77; H104 6.35 1.99 16.60; N105 4.36 2.52 14.25; H106 5.28 1.62 14.52; H107 4.40 2.76 13.27; H108 3.41 2.25 14.47", "the path's end": "O63 7.30 2.89 13.56; Si69 5.97 -0.58 14.33; Si74 8.06 2.48 14.97; O77 5.77 0.94 14.77; O78 8.83 1.01 14.86; O98 9.28 3.54 15.29; O102 7.09 2.59 16.25; H103 4.85 3.70 14.31; H104 6.35 1.96 16.18; N105 4.38 2.93 13.84; H106 5.16 1.65 14.31; H107 4.44 3.14 12.85; H108 3.39 2.98 14.09"}, "notes_on_the_results": {"doubts": ["O102–H103 parted between intermediate 1 and intermediate 2, where no saddle was located, so the saddles given are those of other parts of the step."]}, "run_times": ["search for the lowest product with the learned potential PET-MAD and D3(BJ), 2 runs (104 to 108 atoms): 949 to 1,007 s each on 16 vCPUs (AMD EPYC).", "search for the step's paths with the learned potential PET-MAD and D3(BJ) (108 atoms): 6,433 s on 16 vCPUs (AMD EPYC).", "starts for a second search with the learned potential PET-MAD and D3(BJ) (108 atoms): 469 s on 8 vCPUs (AMD EPYC).", "searches for saddles and their ends with a learned potential, and not DFT (108 atoms): 459 s on one shared H100.", "single points on a second search's paths with the learned potential PET-MAD and D3(BJ) (108 atoms): 368 s on 4 vCPUs (AMD EPYC).", "first guesses at the step's saddles with the learned potential PET-MAD and D3(BJ) (104 atoms): 531 s on 16 vCPUs (AMD EPYC).", "relaxations with a learned potential, and not DFT (104 atoms): 73 s on one shared H100.", "checks of the proposed structures with the learned potential PET-MAD and D3(BJ) (104 atoms): 52 s on 8 vCPUs (AMD EPYC).", "search for adsorbed complexes with the learned potential PET-MAD and D3(BJ), 2 runs (108 atoms): 988 to 1,011 s each on 16 vCPUs (AMD EPYC).", "single points of a molecule or a capped cluster in HSE06-D3(BJ), ωB97M-V, r²SCAN+rVV10, in a triple-zeta basis, in PySCF, 9 runs (3 to 19 atoms): 8 to 146 s each on 8 vCPUs (AMD EPYC, Intel Xeon).", "CCSD(T) of a molecule or a capped cluster in a triple-zeta basis, with MP2 in a quadruple-zeta one, in PySCF, 4 runs (3 to 12 atoms): 6 to 114 s each on 8 vCPUs (AMD EPYC).", "CCSD(T) of a molecule or a capped cluster in a triple-zeta basis, with MP2 in a quadruple-zeta one, in PySCF, 5 runs (15 to 19 atoms): 302 to 860 s each on 16 vCPUs (AMD EPYC)."]}